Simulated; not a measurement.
{"formula": "MoPt9Sn2", "space_group": "P4/mmm", "property": "relaxed structure and formation energy", "method": {"name": "r²SCAN", "program": "our DFT code", "known_error": "On alloys and other crystals with few anions or none in our tests, it missed measured formation enthalpies by 0.05 eV per atom and volumes by 1.5% on average. Its competing phases and elements may have used any of our builds. Put on one zero, their energies agreed within 0.13 meV per atom in nine of ten, but about one magnetic run in fifty ended in another state."}, "notes": ["A learned potential took the relaxation's first steps, and DFT finished it. No distortion of lower symmetry was looked for, except any that an order of spins or orbitals brings, so the crystal may be unstable against one.", "The values with spin–orbit coupling rest on a further run, with no atom moved and the spins started along c. All the others leave it out. In our tests on six compounds, our DFT code and VASP differed by 0.01 eV per atom on average in the coupling's effect on the formation energy.", "The hull is built from a list of measured and predicted phases of these elements, in the same method. Most of those were relaxed by a learned potential and then loosely by DFT, which in a few left the potential's cell as it was.", "In our tests the cohesive energies of 22 transition metals missed by 0.4 eV per atom on average, and a compound carries its elements' errors in proportion.", "The states at the Fermi level are averaged over about 0.1 eV.", "A label such as Pt1 counts that element's sites, in the structure's order.", "The formation energy is relative to bcc Mo, fcc Pt and grey Sn.", "Our list of phases has no other structure of this formula, so none was compared.", "r²SCAN puts grey tin, the reference for Sn, about 0.1 eV per atom too far below white tin, the metal (against the real difference in Mehl et al., arXiv:2010.07168). So a metal's formation energy can be about 0.1 eV too high for each Sn atom, as our fit to measured intermetallics also finds, with a wide scatter. That changes its energy above the hull only where elemental Sn is a competing phase.", "r²SCAN can give a metal moments that are too large, or that the real one lacks, and can choose the wrong order."], "caution": "Some of these results are doubtful; see the notes after them.", "values": {"formation_energy_eV_per_atom": -0.314, "energy_above_hull_meV_per_atom": 54, "cohesive_energy_eV_per_atom": 5.59, "band_gap_eV": 0.0, "states_at_fermi_level_per_eV_per_atom": 0.44, "unenhanced_sommerfeld_coefficient_mJ_per_K2_per_mol_of_atoms": 1.03, "density_g_per_cm3": 18.05, "volume_Å3_per_atom": 16.01, "magnetic_order": "ferromagnetic", "kind_of_order_is_decided_in_this_method": false, "net_moment_μB_per_formula_unit": 1.51, "formation_energy_with_spin_orbit_eV_per_atom": -0.284, "band_gap_with_spin_orbit_eV": 0.0, "states_at_fermi_level_with_spin_orbit_per_eV_per_atom": 0.48, "dimensions_of_bonding": 3, "is_polar": false, "nearest_neighbours_Å": {"Mo–Pt": 2.76, "Pt–Pt": 2.76, "Pt–Sn": 2.82}, "neighbours": {"Mo": "12 Pt (8 at 2.76 and 4 at 2.82 Å) [cuboctahedron]", "Pt1": "8 Pt at 2.76 Å and 4 Mo at 2.82 Å [cuboctahedron]", "Pt2": "8 Pt (4 at 2.82 and 4 at 2.87 Å) and 4 Sn at 2.84 Å [cuboctahedron]", "Pt3": "4 Sn at 2.82 Å and 8 Pt at 2.87 Å [cuboctahedron]", "Pt4": "2 Mo at 2.76 Å, 8 Pt (2 at 2.76, 4 at 2.82 and 2 at 2.87 Å) and 2 Sn at 2.90 Å [cuboctahedron]", "Sn": "12 Pt (4 at 2.82, 4 at 2.84 and 4 at 2.90 Å) [cuboctahedron]"}, "shortest_distances_of_other_pairs_Å": {"Mo–Mo": 3.99, "Sn–Sn": 3.99}, "lowest_mixture_of_other_formulas": [{"formula": "Pt3Sn", "space_group": "Pm-3m", "share_of_atoms": 0.667, "formation_energy_eV_per_atom": -0.393, "structure_is_from": "the Materials Project"}, {"formula": "MoPt4", "space_group": "I4/m", "share_of_atoms": 0.208, "formation_energy_eV_per_atom": -0.279, "structure_is_by_analogy": true}, {"formula": "MoPt2", "space_group": "Immm", "share_of_atoms": 0.125, "formation_energy_eV_per_atom": -0.387, "structure_is_from": "the Materials Project"}], "energy_above_that_mixture_meV_per_atom": 54}, "structure": {"cell": {"a": 3.991, "c": 12.065}, "sites": [["Mo", "1a", 0, 0, 0], ["Pt", "1c", 0.5, 0.5, 0], ["Pt", "2e", 0, 0.5, 0.5], ["Pt", "2h", 0.5, 0.5, 0.3292], ["Pt", "4i", 0, 0.5, 0.1583], ["Sn", "2g", 0, 0, 0.333]], "relaxed_in": "r²SCAN", "before_relaxation": {"source": "a calculated one from the Alexandria database", "space_group": "P4/mmm", "cell": {"a": 4.016, "c": 12.193}, "sites": [["Mo", "1a", 0, 0, 0], ["Pt", "1c", 0.5, 0.5, 0], ["Pt", "2e", 0, 0.5, 0.5], ["Pt", "2h", 0.5, 0.5, 0.3283], ["Pt", "4i", 0, 0.5, 0.1573], ["Sn", "2g", 0, 0, 0.3333]]}}, "notes_on_the_results": {"notes": ["The magnetic order is undecided, since the lowest states are too close to rank with confidence."]}, "run_times": {"relaxation_and_ground_state": ["The learned potential PET-MAD, first guess at the structure, which DFT may not use (12 atoms): 12 s on 4 vCPUs (AMD EPYC).", "Our DFT code, r²SCAN single point, 4 runs (12 atoms): from 25 s (50 k-points, spin-polarised) to 72 s (256 k-points, spin-polarised, light settings) on 4 vCPUs (Intel Xeon), summing to 3.4 min.", "Our DFT code, r²SCAN single point, 10 runs (spin-polarised): from 17 s (24 atoms, 128 k-points, light settings) to 1.9 min (48 atoms, 128 k-points) on 16 vCPUs, summing to 6.4 min.", "Our DFT code, r²SCAN relaxation, 2 runs (spin-polarised): 18 s (12 atoms, 196 k-points, 5 steps) and 2.0 min (48 atoms, 60 k-points, 4 steps) on 16 vCPUs (AMD EPYC).", "Our DFT code, r²SCAN single point with band energies (12 atoms, 512 k-points, bands at 126 k-points, spin-polarised): 55 s on 16 vCPUs (Intel Xeon).", "Our DFT code, r²SCAN single point with density of states (12 atoms, 150 k-points, 1,200-point k-mesh for the density of states, spin-polarised): 27 s on 16 vCPUs (Intel Xeon).", "Our DFT code, r²SCAN+SOC single point with density of states (12 atoms, 150 k-points, 1,200-point k-mesh for the density of states): 50 s on 16 vCPUs (AMD EPYC).", "Together these used 3.1 vCPU-hours."]}}